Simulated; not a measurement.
{"series": "Core levels after a step on β-Si₃N₄(0001) with 6.0 NH₂ and 6.0 NH per nm²: first a precursor of Si binds at N–H and loses Cl as HCl; and in this step N₂H₄ replaces the grafted group's Cl with NHNH₂, releasing HCl", "what_changes": "the rest of the precursor", "about": "These values are gathered from the members' own records, and the series may have further members that aren't given here. A pair of members is compared in the methods that have both. The methods disagree on it if two put it in opposite orders, each by more than any stated margin, and it's otherwise too close to tell if one is within that margin. Signs are counted likewise. A percentage is null where the mean size is within the margin. Agreement between methods doesn't show that they're right.", "quantities": [{"quantity": "Si 2p3/2 binding energy from the clean face's vacuum level, in eV", "methods_and_checks": ["Plane-wave PAW DFT in VASP 6.6.1, as the difference of total energies with and without a core hole, corrected on a surface for the hole's periodic images. Each functional takes the same structure, which r²SCAN+rVV10 in our DFT code relaxed, mostly from a learned potential's proposal. Each element's binding energies are tied to one measured line, so the functionals' agreement on their size shows little, and it's their changes between members that test them. The runs have a frozen core, and on our test molecules r²SCAN's 2p shifts of Al, Si, P and S were on average 6 to 7% larger than all-electron PySCF's, by up to 0.6 eV, and some metals' were off by as large a share or more. A small shift whose initial- and final-state parts nearly cancel can be off by a larger one. A member with unlike atoms of an element gives the sort that its note names. Unless the quantity names an element, that atom can be of another element from one member to the next, as the one that binds comes first. Outside metals each face has its own zero, its vacuum level, so a change of binding energy between faces includes that of their potentials, and spectra wouldn't show it as it stands. Members can differ in their site and coverage, and their own records have the known errors."], "members": [{"member": "SiCl₄", "note": "2p3/2 of Si in Cl2H3N2Si, bonded to N and 2 Cl, and to N of the surface; its own record has a doubt; its sort is unchecked against measurements", "r²SCAN": 106.72, "HSE06": 106.79, "PBEsol": 106.52}, {"member": "SiH₂Cl₂", "note": "2p3/2 of Si in H5N2Si, bonded to 2 H and N, and to N of the surface; its own record has a doubt; its sort is unchecked against measurements", "r²SCAN": 105.22, "HSE06": 105.26, "PBEsol": 105.13}, {"member": "Si₂Cl₆", "note": "2p3/2 of Si in Cl4H3N2Si2, bonded to N, Cl and Si, and to N of the surface; its sort is unchecked against measurements", "r²SCAN": 105.99, "HSE06": 106.09, "PBEsol": 105.88}], "agreement": {"margin": 0.1, "all methods": {"on_each_member's_sign": {"agree": 3, "disagree": 0}, "on_each_pair's_order": {"agree": 3, "disagree": 0}}, "HSE06 against r²SCAN": {"on_each_member's_sign": {"agree": 3, "disagree": 0}, "on_each_pair's_order": {"agree": 3, "disagree": 0}, "mean_difference": 0.07, "mean_absolute_difference_as_percent_of_the_mean_size": 0.1, "mean_absolute_difference_in_changes_between_members_as_percent_of_their_mean_size": 4.0}, "PBEsol against r²SCAN": {"on_each_member's_sign": {"agree": 3, "disagree": 0}, "on_each_pair's_order": {"agree": 3, "disagree": 0}, "mean_difference": -0.133, "mean_absolute_difference_as_percent_of_the_mean_size": 0.1, "mean_absolute_difference_in_changes_between_members_as_percent_of_their_mean_size": 7.3}}}, {"quantity": "Cl 2p3/2 binding energy from the clean face's vacuum level, in eV", "methods_and_checks": ["Plane-wave PAW DFT in VASP 6.6.1, as the difference of total energies with and without a core hole, corrected on a surface for the hole's periodic images. Each functional takes the same structure, which r²SCAN+rVV10 in our DFT code relaxed, mostly from a learned potential's proposal. Each element's binding energies are tied to one measured line, so the functionals' agreement on their size shows little, and it's their changes between members that test them. The runs have a frozen core, and on our test molecules r²SCAN's 2p shifts of Al, Si, P and S were on average 6 to 7% larger than all-electron PySCF's, by up to 0.6 eV, and some metals' were off by as large a share or more. A small shift whose initial- and final-state parts nearly cancel can be off by a larger one. A member with unlike atoms of an element gives the sort that its note names. Unless the quantity names an element, that atom can be of another element from one member to the next, as the one that binds comes first. Outside metals each face has its own zero, its vacuum level, so a change of binding energy between faces includes that of their potentials, and spectra wouldn't show it as it stands. Members can differ in their site and coverage, and their own records have the known errors."], "members": [{"member": "SiCl₄", "note": "2p3/2 of Cl in Cl2H3N2Si, bonded to Si; its own record has a doubt; its sort is unchecked against measurements", "r²SCAN": 204.22, "HSE06": 204.21, "PBEsol": 204.17}, {"member": "Si₂Cl₆", "note": "2p3/2 of Cl in Cl4H3N2Si2, bonded to Si; its sort is unchecked against measurements", "r²SCAN": 204.64, "HSE06": 204.65, "PBEsol": 204.58}], "agreement": {"margin": 0.1, "all methods": {"on_each_member's_sign": {"agree": 2, "disagree": 0}, "on_each_pair's_order": {"agree": 1, "disagree": 0}}, "HSE06 against r²SCAN": {"on_each_member's_sign": {"agree": 2, "disagree": 0}, "on_each_pair's_order": {"agree": 1, "disagree": 0}, "mean_difference": 0.0, "mean_absolute_difference_as_percent_of_the_mean_size": 0.0, "mean_absolute_difference_in_changes_between_members_as_percent_of_their_mean_size": 4.8}, "PBEsol against r²SCAN": {"on_each_member's_sign": {"agree": 2, "disagree": 0}, "on_each_pair's_order": {"agree": 1, "disagree": 0}, "mean_difference": -0.055, "mean_absolute_difference_as_percent_of_the_mean_size": 0.0, "mean_absolute_difference_in_changes_between_members_as_percent_of_their_mean_size": 2.4}}}, {"quantity": "N 1s binding energy from the clean face's vacuum level, in eV", "methods_and_checks": ["Plane-wave PAW DFT in VASP 6.6.1, as the difference of total energies with and without a core hole, corrected on a surface for the hole's periodic images. Each functional takes the same structure, which r²SCAN+rVV10 in our DFT code relaxed, mostly from a learned potential's proposal. Each element's binding energies are tied to one measured line, so the functionals' agreement on their size shows little, and it's their changes between members that test them. The runs have a frozen core, and on our test molecules r²SCAN's 2p shifts of Al, Si, P and S were on average 6 to 7% larger than all-electron PySCF's, by up to 0.6 eV, and some metals' were off by as large a share or more. A small shift whose initial- and final-state parts nearly cancel can be off by a larger one. A member with unlike atoms of an element gives the sort that its note names. Unless the quantity names an element, that atom can be of another element from one member to the next, as the one that binds comes first. Outside metals each face has its own zero, its vacuum level, so a change of binding energy between faces includes that of their potentials, and spectra wouldn't show it as it stands. Members can differ in their site and coverage, and their own records have the known errors."], "members": [{"member": "SiCl₄", "note": "1s of N in Cl2H3N2Si, bonded to 2 H and N; its own record has a doubt; its sort is unchecked against measurements", "r²SCAN": 404.49, "HSE06": 404.51, "PBEsol": 404.46}, {"member": "SiH₂Cl₂", "note": "1s of N in H5N2Si, bonded to H, N and Si; its own record has a doubt; its sort is unchecked against measurements", "r²SCAN": 403.51, "HSE06": 403.51, "PBEsol": 403.57}, {"member": "Si₂Cl₆", "note": "1s of N in Cl4H3N2Si2, bonded to 2 H and N; its sort is unchecked against measurements", "r²SCAN": 404.3, "HSE06": 404.32, "PBEsol": 404.27}], "agreement": {"margin": 0.1, "all methods": {"on_each_member's_sign": {"agree": 3, "disagree": 0}, "on_each_pair's_order": {"agree": 3, "disagree": 0}}, "HSE06 against r²SCAN": {"on_each_member's_sign": {"agree": 3, "disagree": 0}, "on_each_pair's_order": {"agree": 3, "disagree": 0}, "mean_difference": 0.0133, "mean_absolute_difference_as_percent_of_the_mean_size": 0.0, "mean_absolute_difference_in_changes_between_members_as_percent_of_their_mean_size": 2.0}, "PBEsol against r²SCAN": {"on_each_member's_sign": {"agree": 3, "disagree": 0}, "on_each_pair's_order": {"agree": 3, "disagree": 0}, "mean_difference": 0.0, "mean_absolute_difference_as_percent_of_the_mean_size": 0.0, "mean_absolute_difference_in_changes_between_members_as_percent_of_their_mean_size": 9.2}}}, {"quantity": "shift from the substrate's own line, of a surface atom that the species has changed, in eV", "methods_and_checks": ["Plane-wave PAW DFT in VASP 6.6.1, as the difference of total energies with and without a core hole, corrected on a surface for the hole's periodic images. Each functional takes the same structure, which r²SCAN+rVV10 in our DFT code relaxed, mostly from a learned potential's proposal. Each element's binding energies are tied to one measured line, so the functionals' agreement on their size shows little, and it's their changes between members that test them. The runs have a frozen core, and on our test molecules r²SCAN's 2p shifts of Al, Si, P and S were on average 6 to 7% larger than all-electron PySCF's, by up to 0.6 eV, and some metals' were off by as large a share or more. A small shift whose initial- and final-state parts nearly cancel can be off by a larger one. A member with unlike atoms of an element gives the sort that its note names. Unless the quantity names an element, that atom can be of another element from one member to the next, as the one that binds comes first. Outside metals each face has its own zero, its vacuum level, so a change of binding energy between faces includes that of their potentials, and spectra wouldn't show it as it stands. Members can differ in their site and coverage, and their own records have the known errors."], "members": [{"member": "SiCl₄", "note": "1s of surface N bonded to H and Si, and to Si of the species; its own record has a doubt; its sort is unchecked against measurements", "r²SCAN": 1.19, "HSE06": 1.19, "PBEsol": 1.13}, {"member": "SiH₂Cl₂", "note": "1s of surface N bonded to H and Si, and to Si of the species; its own record has a doubt; its sort is unchecked against measurements", "r²SCAN": 1.07, "HSE06": 1.06, "PBEsol": 1.01}, {"member": "Si₂Cl₆", "note": "1s of surface N bonded to H and Si, and to Si of the species; its sort is unchecked against measurements", "r²SCAN": 1.18, "HSE06": 1.18, "PBEsol": 1.11}], "agreement": {"margin": 0.1, "all methods": {"on_each_member's_sign": {"agree": 3, "disagree": 0}, "on_each_pair's_order": {"agree": 1, "disagree": 0, "too_close_to_tell": 2}}, "HSE06 against r²SCAN": {"on_each_member's_sign": {"agree": 3, "disagree": 0}, "on_each_pair's_order": {"agree": 2, "disagree": 0, "too_close_to_tell": 1}, "mean_difference": -0.00333, "mean_absolute_difference_as_percent_of_the_mean_size": 0.3, "mean_absolute_difference_in_changes_between_members_as_percent_of_their_mean_size": null}, "PBEsol against r²SCAN": {"on_each_member's_sign": {"agree": 3, "disagree": 0}, "on_each_pair's_order": {"agree": 1, "disagree": 0, "too_close_to_tell": 2}, "mean_difference": -0.0633, "mean_absolute_difference_as_percent_of_the_mean_size": 5.5, "mean_absolute_difference_in_changes_between_members_as_percent_of_their_mean_size": null}}}]}